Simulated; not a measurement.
{"material": "amorphous Si₀.₉Y₀.₁O₁.₆₇N₀.₁₉ on GaN", "family": "amorphous insulators on GaN and silicon carbide", "design": {"channel": "GaN", "host": "Si", "guest": "Y", "share": 0.1, "nitrogen": 0.1}, "what": "one cell of amorphous Si₀.₉Y₀.₁O₁.₆₇N₀.₁₉", "formula": "Y4N8O66Si36", "method": "Quenched from the melt with the learned potential PET-MAD, which also gave the vibrations, and relaxed with its cell in r²SCAN (our DFT code). The gap with vibrations is from one snapshot, so its difference from the gap at rest is noisy. A gap is at Γ. It passes over one filled level for every 20 anions, and up to as many empty ones that are spread over fewer than ten atoms. The optical permittivity is from r²SCAN in VASP.", "check_against_measurements": {"summary": "Barriers for holes were compared with 18 photoemission values from three groups, mostly of simple oxides on GaN. A change of insulator within one group's values was 0.63 eV off, against 1.03 eV for predicting no change, but among the metal oxides alone it was hardly better than predicting no change. Barriers for electrons failed the same check (1.6 eV off, no better than no change), and oxynitrides, the interface's own dipole and the other properties are unchecked.", "properties": {"barrier for holes": {"bar": "missed, with an error in a change of 0.63 eV, where 0.5 was allowed and predicting no change gives 1.03", "least_change_taken_as_resolved": "0.65 eV"}}, "failed": {"barrier for electrons": "an error in a change of 1.63 eV, against a bar of 0.50 and 1.60 for predicting no change"}}, "known_limit": "Against 12 measured cases on GaN and SiC, ten of this method's conduction edges were within about 0.8 eV, as often high as low. MgO's was about 3 eV too low, and that of an oxide of Al and Ti 1.5 eV too high. So a change in the barrier for electrons between insulators was no better than predicting none.", "caveats": ["By our own rule, a cell is partly crystallised if its cations' strongest Bragg peak is over half a perfect crystal's. Glassy ones have 0.15 to 0.4 of it, and some lie between.", "The hybrid's gaps of these glasses can miss those of real films by about 2 eV either way. Silica's is 9.9 eV against a measured 8.9 (Afanas'ev and Stesmans, 2000), and MgO's barriers on GaN are 2.3 eV for holes and 0.1 for electrons, against a measured 1.2 and 2.8 (Supardan and colleagues, 2019)."], "quench_ps": 13.8, "partly_crystallised": false, "density_g_cm3": 2.537, "optical_permittivity_zz": 2.396, "gap_ev": {"r2scan": 5.208, "hse06": 6.285, "dielectric_dependent_pbe0": 8.565, "dielectric_dependent_pbe0_with_vibrations": 7.309}, "cations": {"Si": {"anions_around": 4.0, "median_bond_angstrom": 1.631}, "Y": {"anions_around": 5.75, "median_bond_angstrom": 2.301}}, "largest_force_left_ev_angstrom": 0.027, "structure_from_learned_potential": {"lattice_angstrom": [[11.831, 0.0, 0.0], [0.0, 11.831, 0.0], [0.0, 0.0, 11.831]], "sites_fractional": [["O", 0.9479, 0.8085, 0.3525], ["Si", 0.2699, 0.8713, 0.0391], ["N", 0.1916, 0.1165, 0.1297], ["O", 0.6524, 0.1216, 0.9485], ["Si", 0.9062, 0.2828, 0.2255], ["O", 0.3826, 0.3137, 0.5014], ["Y", 0.0712, 0.7227, 0.4636], ["O", 0.5729, 0.3039, 0.8876], ["Si", 0.0368, 0.8135, 0.9309], ["O", 0.8943, 0.5613, 0.1707], ["O", 0.3427, 0.3024, 0.2024], ["Si", 0.2836, 0.5604, 0.3409], ["O", 0.2955, 0.9631, 0.9407], ["Si", 0.2665, 0.6595, 0.5899], ["O", 0.6241, 0.8469, 0.0606], ["O", 0.2885, 0.122, 0.5738], ["Si", 0.9247, 0.6566, 0.7796], ["Si", 0.4722, 0.2568, 0.22], ["N", 0.4093, 0.1875, 0.9256], ["Y", 0.823, 0.6577, 0.3075], ["O", 0.9074, 0.0927, 0.7749], ["O", 0.9801, 0.4776, 0.9742], ["O", 0.0589, 0.9269, 0.5825], ["O", 0.8681, 0.3406, 0.1092], ["O", 0.3094, 0.6142, 0.2142], ["Si", 0.585, 0.9481, 0.7572], ["O", 0.1363, 0.8369, 0.0196], ["O", 0.7748, 0.4143, 0.8048], ["Si", 0.0619, 0.8312, 0.68], ["N", 0.6572, 0.0447, 0.6863], ["O", 0.5537, 0.2523, 0.1129], ["Si", 0.4945, 0.7086, 0.6859], ["O", 0.0702, 0.0008, 0.3255], ["N", 0.9614, 0.5214, 0.7404], ["O", 0.398, 0.4914, 0.3728], ["O", 0.698, 0.6045, 0.4228], ["O", 0.1273, 0.1214, 0.816], ["Si", 0.2667, 0.4532, 0.7636], ["Si", 0.9463, 0.9334, 0.3023], ["O", 0.9807, 0.3742, 0.2916], ["O", 0.8854, 0.3268, 0.6348], ["Si", 0.0506, 0.4566, 0.3735], ["Si", 0.6526, 0.548, 0.5348], ["O", 0.9811, 0.1693, 0.209], ["Si", 0.8213, 0.1393, 0.3987], ["Si", 0.012, 0.0492, 0.8433], ["Y", 0.7439, 0.1858, 0.7902], ["O", 0.3182, 0.9259, 0.1579], ["O", 0.3853, 0.725, 0.6059], ["O", 0.4607, 0.9947, 0.8035], ["O", 0.9397, 0.1817, 0.4677], ["Si", 0.5458, 0.2012, 0.984], ["O", 0.5262, 0.3116, 0.3293], ["O", 0.7614, 0.5023, 0.0084], ["Si", 0.4701, 0.3919, 0.4309], ["Si", 0.731, 0.5255, 0.8796], ["O", 0.2738, 0.5341, 0.6542], ["O", 0.5989, 0.537, 0.8704], ["O", 0.9375, 0.7604, 0.6877], ["Si", 0.4444, 0.2956, 0.8284], ["Si", 0.2752, 0.1833, 0.2181], ["O", 0.7694, 0.5137, 0.6036], ["Si", 0.0355, 0.4576, 0.8517], ["Si", 0.8457, 0.4459, 0.6896], ["N", 0.2398, 0.6476, 0.4467], ["O", 0.0725, 0.2129, 0.6267], ["O", 0.9837, 0.0399, 0.977], ["O", 0.5814, 0.6218, 0.6262], ["O", 0.9122, 0.8396, 0.9778], ["O", 0.8519, 0.0147, 0.3539], ["O", 0.432, 0.565, 0.019], ["O", 0.9859, 0.5738, 0.4013], ["Si", 0.5976, 0.8096, 0.1883], ["Si", 0.4403, 0.99, 0.1673], ["N", 0.4978, 0.0212, 0.0378], ["O", 0.0517, 0.383, 0.4922], ["O", 0.0557, 0.904, 0.8138], ["O", 0.0296, 0.3213, 0.8244], ["O", 0.5584, 0.8273, 0.6983], ["Si", 0.6329, 0.139, 0.5837], ["O", 0.435, 0.2425, 0.7047], ["Si", 0.3967, 0.6576, 0.1159], ["Si", 0.4648, 0.5504, 0.8858], ["O", 0.8026, 0.2358, 0.3026], ["Si", 0.6429, 0.9712, 0.9981], ["N", 0.3926, 0.4331, 0.8323], ["Si", 0.1192, 0.244, 0.7554], ["O", 0.1668, 0.496, 0.849], ["O", 0.769, 0.0, 0.0571], ["O", 0.4119, 0.1182, 0.2347], ["O", 0.2285, 0.3215, 0.7341], ["Si", 0.0993, 0.1084, 0.2346], ["O", 0.3347, 0.7521, 0.0361], ["O", 0.4407, 0.6594, 0.8052], ["Si", 0.8801, 0.4745, 0.0708], ["O", 0.6575, 0.9219, 0.8712], ["O", 0.5727, 0.4393, 0.5049], ["O", 0.7123, 0.125, 0.4713], ["N", 0.1541, 0.7344, 0.64], ["Y", 0.1362, 0.077, 0.5039], ["O", 0.5062, 0.1333, 0.5288], ["O", 0.0241, 0.6919, 0.8725], ["Si", 0.8948, 0.9582, 0.0462], ["O", 0.5072, 0.7046, 0.1808], ["O", 0.1759, 0.4727, 0.3226], ["Si", 0.981, 0.2843, 0.5504], ["O", 0.1889, 0.1743, 0.3334], ["O", 0.7102, 0.7833, 0.254], ["O", 0.6703, 0.2555, 0.6434], ["Si", 0.4071, 0.0416, 0.9191], ["O", 0.5263, 0.9193, 0.2439], ["O", 0.9487, 0.9339, 0.1676], ["Si", 0.399, 0.2004, 0.5793], ["O", 0.7978, 0.6388, 0.831]]}, "structure_after_r2scan": {"lattice_angstrom": [[11.861, -0.309, 0.222], [-0.309, 11.812, -0.06], [0.222, -0.06, 11.854]], "sites_fractional": [["O", 0.9542, 0.8143, 0.3423], ["Si", 0.2765, 0.8704, 0.0415], ["N", 0.198, 0.1082, 0.1272], ["O", 0.6759, 0.1644, 0.9295], ["Si", 0.9081, 0.2886, 0.2284], ["O", 0.3898, 0.3045, 0.5057], ["Y", 0.0892, 0.7407, 0.4523], ["O", 0.56, 0.3414, 0.892], ["Si", 0.0421, 0.8169, 0.9351], ["O", 0.891, 0.5661, 0.1689], ["O", 0.3585, 0.2953, 0.1871], ["Si", 0.2798, 0.5495, 0.3472], ["O", 0.3147, 0.9575, 0.9417], ["Si", 0.2679, 0.6602, 0.5886], ["O", 0.6255, 0.816, 0.0492], ["O", 0.2746, 0.1242, 0.5841], ["Si", 0.9261, 0.6567, 0.7882], ["Si", 0.486, 0.2582, 0.2102], ["N", 0.4314, 0.1832, 0.9308], ["Y", 0.8271, 0.6622, 0.3095], ["O", 0.9174, 0.07, 0.7566], ["O", 0.9719, 0.4812, 0.9708], ["O", 0.0635, 0.9216, 0.5779], ["O", 0.8719, 0.3428, 0.1133], ["O", 0.299, 0.601, 0.219], ["Si", 0.5968, 0.9412, 0.7492], ["O", 0.1406, 0.8436, 0.0216], ["O", 0.7567, 0.4233, 0.8087], ["Si", 0.0655, 0.8294, 0.679], ["N", 0.6693, 0.0277, 0.663], ["O", 0.5744, 0.2616, 0.1071], ["Si", 0.4924, 0.6995, 0.6902], ["O", 0.0632, 0.0139, 0.3269], ["N", 0.9554, 0.5219, 0.743], ["O", 0.3909, 0.4803, 0.3749], ["O", 0.7053, 0.6206, 0.438], ["O", 0.1266, 0.1277, 0.8077], ["Si", 0.2632, 0.4565, 0.7614], ["Si", 0.9414, 0.9411, 0.3022], ["O", 0.9536, 0.3895, 0.3085], ["O", 0.8724, 0.3206, 0.654], ["Si", 0.0383, 0.465, 0.3848], ["Si", 0.6544, 0.5479, 0.5402], ["O", 0.0038, 0.1962, 0.2163], ["Si", 0.8084, 0.1354, 0.3962], ["Si", 0.015, 0.0447, 0.8357], ["Y", 0.761, 0.1666, 0.7677], ["O", 0.3291, 0.9263, 0.1582], ["O", 0.391, 0.723, 0.6081], ["O", 0.4786, 0.9935, 0.799], ["O", 0.9165, 0.1883, 0.4726], ["Si", 0.5692, 0.2295, 0.9716], ["O", 0.5277, 0.3128, 0.3245], ["O", 0.7525, 0.4937, 0.0161], ["Si", 0.4697, 0.3887, 0.4282], ["Si", 0.7219, 0.5297, 0.8915], ["O", 0.2736, 0.5362, 0.652], ["O", 0.5941, 0.5602, 0.8857], ["O", 0.9404, 0.76, 0.6969], ["Si", 0.4388, 0.3001, 0.8358], ["Si", 0.29, 0.174, 0.2081], ["O", 0.7675, 0.5052, 0.6018], ["Si", 0.0287, 0.458, 0.8487], ["Si", 0.8352, 0.4471, 0.6963], ["N", 0.2452, 0.6466, 0.4467], ["O", 0.06, 0.2186, 0.6216], ["O", 0.9772, 0.0491, 0.9686], ["O", 0.5764, 0.6075, 0.6372], ["O", 0.9187, 0.8421, 0.9872], ["O", 0.8444, 0.0081, 0.3667], ["O", 0.4178, 0.5599, 0.0233], ["O", 0.9919, 0.5903, 0.4031], ["Si", 0.598, 0.7952, 0.1837], ["Si", 0.4567, 0.9847, 0.1608], ["N", 0.5184, 0.0053, 0.0294], ["O", 0.0268, 0.3966, 0.5051], ["O", 0.0639, 0.905, 0.8154], ["O", 0.0214, 0.3203, 0.8222], ["O", 0.567, 0.8143, 0.7059], ["Si", 0.6234, 0.1284, 0.5803], ["O", 0.4228, 0.2425, 0.7146], ["Si", 0.3853, 0.6513, 0.1206], ["Si", 0.4579, 0.5504, 0.8911], ["O", 0.8026, 0.2174, 0.2887], ["Si", 0.6457, 0.9409, 0.9952], ["N", 0.3828, 0.4336, 0.8336], ["Si", 0.1111, 0.2483, 0.7485], ["O", 0.161, 0.4988, 0.8454], ["O", 0.7624, 0.9939, 0.0504], ["O", 0.4273, 0.1152, 0.2228], ["O", 0.2213, 0.3275, 0.723], ["Si", 0.1066, 0.1175, 0.2351], ["O", 0.3264, 0.7463, 0.046], ["O", 0.4303, 0.6552, 0.8096], ["Si", 0.8738, 0.4753, 0.0717], ["O", 0.672, 0.9301, 0.8624], ["O", 0.5747, 0.4419, 0.4947], ["O", 0.6884, 0.1292, 0.4556], ["N", 0.1578, 0.7379, 0.6348], ["Y", 0.1303, 0.0829, 0.5043], ["O", 0.4914, 0.116, 0.5464], ["O", 0.027, 0.6945, 0.8771], ["Si", 0.892, 0.9644, 0.0444], ["O", 0.4957, 0.698, 0.1864], ["O", 0.167, 0.4619, 0.3365], ["Si", 0.9634, 0.2867, 0.5575], ["O", 0.2068, 0.1732, 0.3294], ["O", 0.7096, 0.7715, 0.2442], ["O", 0.6601, 0.2432, 0.6455], ["Si", 0.4299, 0.0383, 0.9185], ["O", 0.54, 0.9142, 0.2329], ["O", 0.9389, 0.9608, 0.1689], ["Si", 0.393, 0.1963, 0.5897], ["O", 0.8004, 0.642, 0.8467]]}, "run_times": ["r²SCAN and HSE06 on the channel's crystal in our DFT code (4 atoms): 11 s on 16 vCPUs (Intel Xeon).", "melt, quench and vibrations of the glass with PET-MAD, 6 runs (114 atoms): 2,465 to 4,131 s each on 4 vCPUs (AMD EPYC).", "r²SCAN relaxation of the glass in our DFT code, 6 runs (114 atoms): 252 to 622 s each on 16 vCPUs (Intel Xeon).", "levels of the glass in our DFT code, once with HSE06 and twice with dielectric-dependent PBE0, 6 runs (114 atoms): 255 to 846 s each on 16 vCPUs (Intel Xeon).", "melt and quench of the insulator on the channel with PET-MAD, 10 runs (297 atoms): 1,230 to 1,761 s each on 16 vCPUs (AMD EPYC).", "r²SCAN relaxation of the stack in our DFT code, 10 runs (387 atoms): 544 to 1,233 s each on 16 vCPUs (Intel Xeon)."]}